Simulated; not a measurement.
{"formula": "BiMn2O5", "space_group": "Pbam", "property": "relaxed structure and ground state", "method": {"name": "r²SCAN", "program": "dft", "spin_orbit_shift_from": {"band gap": "r²SCAN+SOC", "formation energy": "r²SCAN+SOC"}, "in_general": "The crystal is relaxed with density functional theory in a plane-wave PAW code, using r²SCAN, a meta-GGA functional, with spin. DFT starts from a learned potential's guess (PET-MAD or PET-OMat) where that lies near the starting structure, and from the starting structure too where the guess goes far. A few collinear magnetic orders are tried wherever a moment survives, and the relaxation keeps the starting symmetry unless such an order lowers it. All this is at 0 K, for perfectly ordered crystals, without zero-point energy, spin–orbit coupling, a Hubbard U or long-range dispersion forces."}, "caution": "Some of these results are doubtful; see the notes after them.", "structure": {"cell": {"a": 7.537, "b": 8.551, "c": 5.734}, "sites": [["Bi", "4g", 0.1572, 0.3335, 0], ["Mn", "4e", 0, 0, 0.2603], ["Mn", "4h", 0.0944, 0.6489, 0.5], ["O", "4f", 0, 0.5, 0.2853], ["O", "4g", 0.1541, 0.0546, 0], ["O", "4h", 0.1452, 0.0726, 0.5], ["O", "8i", 0.1112, 0.7999, 0.2543]], "relaxed_in": "r²SCAN", "starting_structure": "a measured one from the Crystallography Open Database", "before_relaxation": {"space_group": "Pbam", "cell": {"a": 7.54, "b": 8.534, "c": 5.766}, "sites": [["Bi", "4g", 0.1597, 0.3357, 0], ["Mn", "4e", 0, 0, 0.262], ["Mn", "4h", 0.093, 0.646, 0.5], ["O", "4f", 0, 0.5, 0.281], ["O", "4g", 0.147, 0.075, 0], ["O", "4h", 0.147, 0.082, 0.5], ["O", "8i", 0.114, 0.824, 0.25]]}}, "values": {"volume_Å3_per_atom": 11.55, "density_g_per_cm3": 7.17, "formation_energy_eV_per_atom": -1.871, "cohesive_energy_eV_per_atom": 4.74, "band_gap_eV": 1.63, "least_direct_gap_eV": 1.63, "formation_energy_with_spin_orbit_eV_per_atom": -1.806, "band_gap_with_spin_orbit_eV": 1.58, "magnetic_order": "antiferromagnetic", "net_spin_moment_μB_per_formula_unit": 0.0, "largest_atomic_spin_moment_μB": 3.18}, "measured": ["Measured at an unlisted temperature: a = 7.540 Å, b = 8.534 Å and c = 5.766 Å (Niizeki and Wachi, Zeitschrift für Kristallographie 127, 173, 1968; COD 9008146). The relaxed volume is 0.4% smaller. In the measured cell, the relaxed fractional coordinates put every atom within 0.21 Å of its measured place."], "notes_on_the_results": {"notes": ["Relaxed BiMn₂O₅: space group Pbam, 32 atoms in the primitive cell, 11.55 Å³ per atom, 7.17 g/cm³", "Neighbours: Bi has 8 O at 2.29 to 2.74 Å. Mn1 has 6 O (2 at 1.86, 2 at 1.91 and 2 at 1.95 Å) [MnO₆ octahedron, angles 80 to 98°]. Mn2 has 5 O (2 at 1.91, 2 at 1.92 and 1 at 2.07 Å) [MnO₅ square pyramid]. O1 and O2 have 2 Mn at 1.91 to 1.95 Å (100° apart) and 2 Bi at 2.37 to 2.47 Å. O3 has 3 Mn (2 at 1.86 and 1 at 2.07 Å). O4 has 2 Mn at 1.91 and 1.92 Å (124° apart) and 2 Bi at 2.29 and 2.74 Å. The shortest Mn–Mn distance is 2.75 Å, Bi–Mn 3.31 Å and Bi–Bi 3.70 Å.", "DFT ends in this structure both from the starting structure and from a learned potential's guess.", "Formation energy: −1.871 eV per atom, from rhombohedral Bi (space group R-3m), antiferromagnetic δ-Mn (space group Im-3m, lower in r²SCAN than its usual form) and O₂ molecules.", "Magnetism: antiferromagnetic, with no net moment. Spins are parallel out to 2.75 Å, and opposed in all of the Mn2–Mn2 pairs at 2.92 Å and in all of the Mn1–Mn1 pairs at 2.98 Å. The moments within atomic spheres, whose radii are about 0.4 of each atom's shortest bond and so grow with it, are Mn1 ±2.39, Mn2 ±3.17 μB.", "This is the lowest state found from 45 collinear starts. On the structure relaxed from parallel spins, rougher runs with fewer k-points give the states these energies in meV per Mn, by the share of pairs that are opposed: this order (none of Mn1–Mn1 at 2.77 Å, all of Mn2–Mn2 at 2.92 Å, all of Mn1–Mn1 at 2.99 Å, all of Mn1–Mn2 at 3.61 Å and half of Mn2–Mn2 at 4.14 Å), −20; none of Mn1–Mn1 at 2.77 Å, all of Mn2–Mn2 at 2.92 Å, none of Mn1–Mn1 at 2.99 Å, half of Mn1–Mn2 at 3.61 Å and all of Mn2–Mn2 at 4.14 Å, −17.6; none of Mn1–Mn1 at 2.77 Å, all of Mn2–Mn2 at 2.92 Å, none of Mn1–Mn1 at 2.99 Å, half of Mn1–Mn2 at 3.61 Å and none of Mn2–Mn2 at 4.14 Å, −16.9; all of Mn1–Mn1 at 2.77 Å, all of Mn2–Mn2 at 2.92 Å, none of Mn1–Mn1 at 2.99 Å, half of Mn1–Mn2 at 3.61 Å and none of Mn2–Mn2 at 4.14 Å, −15.9; parallel, 0. With each relaxed and with the full k-points, this state lies 25 meV per Mn below parallel spins. The list leaves out further states, from −15.9 up.", "This order shifts atoms by up to 0.01 Å, which is averaged out in the structure above.", "Band gap (r²SCAN): 1.63 eV, direct. That is in the zone of the magnetic cell, which is twice as large as the crystal's primitive cell and folds its bands.", "Band gap in r²SCAN, with spin–orbit coupling: 1.58 eV, against 1.63 eV without it.", "Spin moments in μB with the coupling (and without it, on the same k-mesh), started from the ground state's own along c: Mn 2.38 to 3.17 (2.39 to 3.18). Orbital moments aren't counted.", "In r²SCAN the coupling raises the formation energy by 0.065 eV per atom, to −1.806."]}, "run_times": {"this_calculation": ["The learned potential PET-OMat, first guess at the structure, which DFT may not use (32 atoms): 13 s on 4 vCPUs (AMD EPYC).", "r²SCAN single point, 19 runs (spin-polarised): from 24 s (32 atoms, 54 k-points, light settings) to 9.4 min (64 atoms, 64 k-points) on 4 vCPUs, summing to 29 min.", "r²SCAN single point, 38 runs (spin-polarised): from 6 s (32 atoms, 36 k-points, light settings) to 81 s (32 atoms, 120 k-points) on 16 vCPUs, summing to 16 min.", "r²SCAN single point (64 atoms, 64 k-points, spin-polarised): 4 s on one H100 GPU.", "r²SCAN relaxation, 2 runs (32 atoms, spin-polarised, 7 steps): 18 s (24 k-points) and 21 s (48 k-points) on 16 vCPUs (AMD EPYC).", "r²SCAN relaxation, 4 runs (spin-polarised): from 77 s (32 atoms, 24 k-points, 7 steps) to 2.3 min (32 atoms, 24 k-points, 6 steps) on 4 vCPUs (Intel Xeon), summing to 7.9 min.", "r²SCAN relaxation (64 atoms, 18 k-points, spin-polarised, 8 steps): 5 s on one H100 GPU.", "r²SCAN single point with band energies (64 atoms, 64 k-points, bands at 59 k-points, spin-polarised): 8 s on one H100 GPU.", "r²SCAN single point with band energies, 2 runs (64 atoms, 64 k-points, spin-polarised): 1.7 min (bands at 28 k-points) and 2.3 min (bands at 41 k-points) on 16 vCPUs (AMD EPYC).", "r²SCAN+SOC single point with band energies (64 atoms, 16 k-points, bands at 12 k-points): 22 min on 16 vCPUs (AMD EPYC).", "Together these used 14 vCPU-hours and 18 s of an H100."]}}